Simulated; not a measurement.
{"formula": "La4AsN2Te2", "space_group": "C2/m", "property": "Bader charges", "method": {"name": "r²SCAN+rVV10, with Bader's analysis of the density", "program": "our DFT code", "known_error": "In our tests on over 100 crystals, our DFT code's and VASP's mean charges of an element differed by 0.01 e in the median, and by about 0.3 e at most, in perchlorates, where our DFT code's match a calculation with all the electrons."}, "notes": ["Sites are numbered by element in the order of the structure's list, and are given only where an element's atoms differ by 0.05 e or more.", "A Bader charge is not an oxidation state: in a salt it's usually smaller, and in an alloy it also counts how the atoms share the space.", "Our own script averages the atoms' charges, and gives any maximum of the density on a bond between two like atoms of a non-metal or metalloid to those atoms.", "The values leave out spin–orbit coupling.", "The remaining notes are on the crystal's structure and ground state.", "Where the moments lie on non-metals, the gap in r²SCAN+rVV10 can be far narrower than a hybrid functional's.", "r²SCAN+rVV10 can choose the wrong magnetic order, or give one to a crystal that really has none."], "values": {"mean_charges_e": {"La": 1.76, "As": -1.31, "N": -1.66, "Te": -1.22}, "charges_of_unlike_sites_e": {"La1": 1.84, "La2": 1.68}, "mean_basin_volumes_Å3": {"La": 22.5, "As": 32.7, "N": 16.9, "Te": 44.8}}, "structure": {"cell": {"a": 16.514, "b": 4.248, "c": 7.565, "beta": 111.99}, "sites": [["La", "4i", 0.2147, 0, 0.1586], ["La", "4i", 0.4575, 0, 0.2356], ["As", "2a", 0, 0, 0], ["N", "4i", 0.3227, 0, 0.0187], ["Te", "4i", 0.1274, 0, 0.5193]], "relaxed_in": "r²SCAN+rVV10", "starting_structure": "a calculated one from the Alexandria database"}, "ground_state": {"method": "r²SCAN+rVV10", "program": "our DFT code", "energy_above_hull_meV_per_atom": 78, "magnetic_order": "antiferromagnetic"}, "run_times": {"this_property": ["Our DFT code, r²SCAN+rVV10 single point with Bader charges (18 atoms, 192 k-points, spin-polarised): 85 s on 16 vCPUs (AMD EPYC)."]}}